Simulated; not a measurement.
{"formula": "Ag2GaAlS4", "space_group": "I-4", "property": "point defect", "of": {"defect": "Ga on Ag's site", "site": ["Ag", "2a", 0, 0, 0]}, "method": {"name": "r²SCAN supercell at one k-point, searched from several starting structures in PBEsol, corrected for its size, and set against HSE06's band edges", "program": "VASP 6.6.1, with our DFT code for the band edges and the permittivity, and pydefect 0.10.1 for the correction", "known_error": "This sort of defect wasn't checked systematically, but donors' levels deeper than 0.1 eV were 0.4 eV from measured ones on average, and anion vacancies' 0.6 eV; formation energies were 0.5 eV off for Schottky and Frenkel pairs, nearly all in halides, and a like calculation of neutral oxygen vacancies was 0.8 eV off."}, "notes": ["The remaining notes are on the crystal's structure and ground state.", "r²SCAN puts Cu's and Ag's filled d levels too high, so such a compound's gap is typically 0.6 to 1.1 eV too narrow, and can close."], "caution": "Some of these results are doubtful; see the notes after them.", "values": {"host_band_gap_eV": 2.71, "stable_charges": [2, 1, 0], "further_charges_may_be_stable": true, "transition_levels": [{"charges": "+2/+1", "above_valence_band_eV": 1.43, "below_conduction_band_eV": 1.28}, {"charges": "+1/0", "above_valence_band_eV": 1.51, "below_conduction_band_eV": 1.2}], "formation_energy_with_fermi_level_at_valence_band_top_eV": {"+2": -1.36, "+1": 0.06, "0": 1.57}, "formation_energy_with_fermi_level_in_mid_gap_eV": 1.34, "growth_for_these_energies": {"favours_the_defect": "most", "chemical_potentials_from_elements_at_0_K_eV": {"Ga": -0.57, "Ag": 0.0}, "in_equilibrium_with": ["solid AgAlS₂ from the Materials Project", "solid GaS from the Materials Project"]}, "opposite_growth": {"chemical_potentials_from_elements_at_0_K_eV": {"Ga": -2.29, "Ag": -0.17}, "in_equilibrium_with": ["solid AgAlS₂ from the Materials Project", "solid AgS₂ (structure by analogy)", "solid Ag₂S from the Materials Project"], "adds_to_formation_energy_eV": 1.55}, "unpaired_electrons": {"+2": 0, "+1": 1, "0": 0}, "capture_of_a_carrier": {"charge_before": 1, "captures": "hole", "zero_phonon_line_eV": 1.43, "relaxation_energy_eV": 0.71, "mean_phonon_energy_meV": 30, "huang_rhys_factor": 23.4, "classical_barrier_to_nonradiative_capture_eV": 0.18, "emission_peak_if_radiative_eV": 0.72, "emission_width_at_300_K_eV": 0.47}}, "structure": {"cell": {"a": 5.745, "c": 10.36}, "sites": [["Ag", "2a", 0, 0, 0], ["Ag", "2c", 0, 0.5, 0.25], ["Ga", "2b", 0, 0, 0.5], ["Al", "2d", 0, 0.5, 0.75], ["S", "8g", 0.2078, 0.2514, 0.6262]], "relaxed_in": "r²SCAN", "starting_structure": "a calculated one from the Open Quantum Materials Database"}, "ground_state": {"method": "r²SCAN", "program": "our DFT code", "energy_above_hull_meV_per_atom": 1, "magnetic_order": "none"}, "notes_on_the_results": {"notes": ["Charges from +2 to 0 were calculated, in a supercell of 48 atoms whose images lie 10.5 Å apart. There, at one mean-value k-point, away from Γ, VASP relaxed ten defect structures with PBEsol, and then, with r²SCAN, the best at each charge that the defect held. A relaxation stops, often at its first step in the second functional, once it is predicted to gain under 4 meV more in the first or 8 meV in the second, and that gain is counted. One that runs out of steps may have up to 50 meV left. The size correction (after Kumagai and Oba) uses a static permittivity of 8.2 to 8.3 by axis. Of two sites it is on the one that is lowest at a charge of +2, by 0.02 eV in PBEsol. Its other charges were started only there, and on another site its levels may differ.", "Aligned by the mean electrostatic potential, HSE06's valence-band top lies 0.52 eV below r²SCAN's, and its conduction-band bottom 0.17 eV above r²SCAN's, whose gap is 2.02 eV with the supercell's settings. Unless it is said below, a deep level stays put while those edges move, so its depth changes by that edge's shift.", "At a charge of +2, it has 4 S at 2.35 Å, where Ag had 4 S at 2.56 Å. At a charge of +1, with one unpaired electron and 41% of the atoms' spin on one Ga, it has 4 S at 2.53 Å, where Ag had 4 S at 2.56 Å. At a charge of 0, it has 4 S at 2.70 to 2.81 Å, where Ag had 4 S at 2.56 Å, and lies 0.4 Å off the site.", "These energies put the crystal 1 meV per atom above its competing phases of other formulas, which is within the functional's error, so it is taken as level with them, which narrows the chemical potentials' range or fixes them.", "At a charge of +1 the defect can capture a hole from the valence-band top, which frees 1.43 eV. The atoms then move, by 3.5 amu^½ Å in mass-weighted distance, and give 0.71 eV to phonons, so the emission peaks at 0.72 eV. Of that relaxation, 0.09 eV is the correction for the cell's size, mostly for the ions' polarisation beyond it. The motion and its forces are only those within the cell. By the forces that set off that motion, the phonons' mean energy is 30 meV, and so the Huang–Rhys factor is 23. That makes the band 0.34 eV wide at half its height in the cold, and 0.47 eV at 300 K. The two states' parabolas cross 0.18 eV up, which is the classical barrier to capture without light. Any error in HSE06's gap passes into these energies. Stiff modes rule the phonons' mean energy, so the Huang–Rhys factor is a lower bound. In our tests in GaN, this method's emission peaks were 0.15 to 0.9 eV too low.", "No run was made at a negative charge, since the search stops where PBEsol shows no level of the defect's own for more electrons, so such a state isn't ruled out.", "With the Fermi level less than 0.68 eV above the valence-band top its energy is below zero, so it would form until it had pushed the Fermi level back.", "The charge +1 is stable by only 0.04 eV, which is within this method's error, so it may not be stable at all. Places off the site weren't searched at a charge of +2, and so small an ion may lie lower at one. Only the nearest neighbours are listed, so longer bonds may be left out. HSE06 often makes so wide a gap too narrow, by a few tenths of an eV or, in the widest, by over 2 eV, so levels may lie further from one edge or both than is given, and one just inside the true gap may be missed. The edges' error also passes into the formation energies of charged states, and of those with a shallow or localised carrier."]}, "run_times": {"this_property": ["Our DFT code, r²SCAN single point (8 atoms, 4×4×4 k-mesh): 5 s on 4 vCPUs (Intel Xeon 6975P-C).", "Our DFT code, HSE06 single point with band energies (8 atoms, 4×4×4 k-mesh, bands at 2 k-points): 46 s on 16 vCPUs (AMD EPYC).", "Our DFT code, r²SCAN single point with band energies (8 atoms, 5×5×5 k-mesh, bands at 4 k-points): 10 s on 4 vCPUs (AMD EPYC).", "Our DFT code, r²SCAN DFPT Γ-point phonons, permittivity and Born charges with their ground state (8 atoms, 5×5×5 k-mesh, further k-points of its own for the field's response): 37 s on 16 vCPUs (AMD EPYC).", "pydefect, finite-size charge corrections, 9 runs: 2 s each on 4 vCPUs, summing to 18 s.", "Its runs, timed or not, include those on the perfect crystal, and any on an element, but not those behind its hull of competing phases."]}}